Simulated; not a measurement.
{"formula": "Hf3Cu4Zn2", "space_group": "C2/m", "property": "Bader charges", "method": {"name": "r²SCAN, with Bader's analysis of the density", "program": "our DFT code", "known_error": "In our tests on over 100 crystals, our DFT code's and VASP's mean charges of an element differed by 0.01 e in the median, and by about 0.3 e at most, in perchlorates, where our DFT code's match a calculation with all the electrons."}, "notes": ["A Bader charge is not an oxidation state: in a salt it's usually smaller, and in an alloy it also counts how the atoms share the space.", "Our own script averages the atoms' charges, and gives any maximum of the density on a bond between two like atoms of a non-metal or metalloid to those atoms.", "Electrons between the atoms, as in an electride, count as an atom's unless the density has a maximum there.", "The values leave out spin–orbit coupling."], "values": {"mean_charges_e": {"Hf": 1.34, "Cu": -0.75, "Zn": -0.51}, "mean_basin_volumes_Å3": {"Hf": 14.6, "Cu": 15.7, "Zn": 15.5}}, "structure": {"cell": {"a": 9.446, "b": 4.283, "c": 7.945, "beta": 121.08}, "sites": [["Hf", "2a", 0, 0, 0], ["Hf", "4i", 0.3369, 0, 0.3268], ["Cu", "4i", 0.0591, 0, 0.3924], ["Cu", "4i", 0.2754, 0, 0.9418], ["Zn", "4i", 0.3808, 0, 0.7143]], "relaxed_in": "r²SCAN", "starting_structure": "a calculated one from the Alexandria database"}, "ground_state": {"method": "r²SCAN", "program": "our DFT code", "energy_above_hull_meV_per_atom": 58, "magnetic_order": "none"}, "run_times": {"this_property": ["Our DFT code, r²SCAN single point with Bader charges (9 atoms, 720 k-points): 24 s on 16 vCPUs (AMD EPYC)."]}}